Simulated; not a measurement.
{"formula": "SmMgGa", "space_group": "P-62m", "property": "Seebeck coefficient against doping and temperature", "of": {"carriers": "holes"}, "method": {"name": "Boltzmann equation at a constant relaxation time, on HSE06's bands without spin–orbit coupling, as our own script fitted them to its levels and r²SCAN's", "program": "Our DFT code and BoltzTraP2 26.3.1", "known_error": "In our tests on five undoped semimetals at 300 K, it had the wrong sign in two, and missed the measured coefficients by 8 to 79 μV/K, while it gave another, Fe₂VAl, a false gap of about 1 eV. In later tests with our DFT code on ScAs and WSi₂, whose bands overlap by over 1 eV, it had the right signs, and missed their small coefficients by up to 7 μV/K. Our only test on a doped crystal whose bands overlap by over 0.1 eV in r²SCAN was Cu₃SbSe₄, which is really a semiconductor, and there it missed measured coefficients by up to 370 μV/K. Those tests were with spin–orbit coupling."}, "notes": ["BoltzTraP2 interpolated the bands from 575 k-points that symmetry leaves distinct, and misses further points near the edges by about 1 meV.", "Each mass is that of one parabolic band with as many holes and the same conductivity or Seebeck coefficient. Those are of the holes alone, and count the undoped crystal's own among them.", "The values without an axis are for grains of all orientations side by side.", "While one sign of carrier conducts, the coefficient depends on how the relaxation time changes with energy, and not on its length. The second set of values has scattering in proportion to the density of states, which in doped crystals missed measurements by more, nearly always falling short, and sometimes had the wrong sign. Among undoped semimetals it had the measured sign in CoSi, NbP, NbAs, TaAs and ScAs, but on r²SCAN's bands not in Fe₂VAl.", "Doping only moves the Fermi level in the static crystal's bands, which is crude at 10²¹ per cm³. Phonon drag and polarons are left out, and whether the crystal can be so doped or so heated isn't calculated.", "The remaining notes are on the crystal's structure and ground state.", "Sm is calculated as trivalent, with its 4f electrons held in the core, so their moment and levels are left out. Its PAW file is pslibrary's, regenerated with an added f projector that was set by agreement with VASP."], "caution": "Some of these results are doubtful; see the notes after them.", "structure": {"cell": {"a": 7.37, "c": 4.483}, "sites": [["Sm", "3f", 0.4243, 0, 0], ["Mg", "3g", 0.7573, 0, 0.5], ["Ga", "1a", 0, 0, 0], ["Ga", "2d", "1/3", "2/3", 0.5]], "relaxed_in": "r²SCAN", "starting_structure": "a measured one from the Crystallography Open Database"}, "values": {"net_doping_per_cm3": [1e+18, 1e+19, 1e+20, 1e+21], "seebeck_coefficient_microvolt_per_K": {"300 K": [-18, -18, -17, 16], "600 K": [-29, -28, -23, 36], "900 K": [-30, -30, -23, 42]}, "seebeck_coefficient_with_scattering_by_density_of_states_microvolt_per_K": {"300 K": [3, 3, 1, -27], "600 K": [3, 3, -2, -35], "900 K": [2, 1, -3, -36]}, "seebeck_coefficient_by_axis_microvolt_per_K": {"a": {"300 K": [-4, -4, -2, 11], "600 K": [-12, -11, -5, 22], "900 K": [-28, -27, -18, 30]}, "c": {"300 K": [-26, -26, -27, 20], "600 K": [-38, -38, -35, 45], "900 K": [-32, -32, -27, 50]}}, "conductivity_over_relaxation_time_1e18_per_ohm_m_s": {"300 K": [40, 40, 38, 47], "600 K": [41, 41, 39, 46], "900 K": [44, 44, 43, 47]}, "conductivity_over_relaxation_time_by_axis_1e18_per_ohm_m_s": {"a": {"300 K": [22, 22, 22, 30], "600 K": [23, 23, 23, 29], "900 K": [26, 26, 25, 29]}, "c": {"300 K": [77, 77, 69, 81], "600 K": [78, 77, 72, 80], "900 K": [81, 80, 78, 84]}}, "undoped_seebeck_coefficient_microvolt_per_K": {"300 K": -18, "600 K": -29, "900 K": -30}, "undoped_seebeck_coefficient_with_scattering_by_density_of_states_microvolt_per_K": {"300 K": 3, "600 K": 3, "900 K": 2}, "undoped_seebeck_coefficient_by_axis_microvolt_per_K": {"a": {"300 K": -4, "600 K": -12, "900 K": -28}, "c": {"300 K": -26, "600 K": -38, "900 K": -32}}, "undoped_conductivity_over_relaxation_time_1e18_per_ohm_m_s": {"300 K": 40, "600 K": 41, "900 K": 44}, "undoped_conductivity_over_relaxation_time_by_axis_1e18_per_ohm_m_s": {"a": {"300 K": 22, "600 K": 23, "900 K": 26}, "c": {"300 K": 77, "600 K": 78, "900 K": 81}}, "undoped_carriers_of_each_sign_per_cm3": {"300 K": 1.7e+20, "600 K": 2.1e+20, "900 K": 2.9e+20}, "fermi_level_below_the_valence_band_top_eV": {"300 K": [0.31, 0.31, 0.34, 0.58], "600 K": [0.32, 0.32, 0.35, 0.56], "900 K": [0.33, 0.33, 0.35, 0.53]}, "conductivity_mass_in_electron_masses": {"300 K": [0.32, 0.32, 0.34, 0.6], "600 K": [0.36, 0.36, 0.38, 0.63], "900 K": [0.43, 0.43, 0.45, 0.68]}, "seebeck_mass_in_electron_masses": {"300 K": [0.37, 0.37, 0.4, 0.55], "600 K": [0.45, 0.45, 0.48, 0.77], "900 K": [0.55, 0.55, 0.57, 0.87]}, "highest_power_factor_over_relaxation_time_1e10_W_per_m_K2_s": {"300 K": 1.9, "600 K": 5.8, "900 K": 8.3}, "doping_at_that_power_factor_per_cm3": {"300 K": 6e+20, "600 K": 1e+21, "900 K": 1e+21}, "seebeck_coefficient_at_that_power_factor_microvolt_per_K": {"300 K": 22, "600 K": 36, "900 K": 42}, "overlap_of_these_bands_eV": 0.48}, "ground_state": {"method": "r²SCAN", "program": "our DFT code", "energy_above_hull_meV_per_atom": 0, "magnetic_order_without_4f_moments": "none"}, "notes_on_the_results": {"notes": ["The bands are r²SCAN's, corrected by a fit to HSE06's own levels at 56 k-points. Near the edges the fit misses a point that is left out of it by about 5 meV, on average.", "The bands have an overlap of 0.48 eV, against an overlap of 0.39 eV in r²SCAN. A narrow gap or an overlap can change much with the method, and these results with it. The 4f electrons of Sm are held in the core. That leaves out their moments, which would scatter the carriers, and their levels, which may lie in the gap and trap them.", "Within 0.3 eV of their top, the valence bands have maxima at Γ (one valley, shared by 2 bands).", "These bands leave out spin–orbit coupling, which our DFT code can't give with the PAW files that we made to hold 4f in the core. It would change the coefficient wherever it splits or moves a band's edge, and may well split the holes', which several bands share. In VASP's r²SCAN, the bands have an overlap of 0.39 eV with it, and an overlap of 0.38 eV without.", "If the real crystal has a gap, even HSE06 may leave it too narrow or closed, since the structure was relaxed without one, which can move the bonds that set it.", "The undoped crystal's own electrons and holes change the coefficient by 10 μV/K or more up to 10²⁰ per cm³ at 300 K, up to 10²¹ at 600 K and up to 10²¹ at 900 K, and the second set's often at heavier doping and lower temperature too. Those values, of which some even have their sign reversed, hang on the overlap, and on giving electrons and holes the same relaxation time.", "The undoped values hang on the overlap, and the coefficient above all on the assumption that electrons and holes have the same relaxation time. At 300, 600 and 900 K the two sets disagree even in its sign, so the bands alone don't settle it.", "The highest power factor is sought among the dopings of 10¹⁷ to 10²¹ per cm³ that give the coefficient the carriers' own sign, and leave the Fermi level within 0.5 eV of the overlap. At 600 and 900 K it is still rising at one of those limits. At 300, 600 and 900 K its coefficient is under 100 μV/K in size, so the carriers' own conduction of heat would leave a poor thermoelectric.", "The remaining notes are on the crystal's structure and ground state.", "Learned potentials relaxed some other structures of this formula and put them higher, and DFT didn't calculate them, so one may still be lower."]}, "run_times": {"this_property": ["Our DFT code, r²SCAN single point with band energies, 5 runs (9 atoms, 324 k-points): from 28 s (bands at 4 k-points) to 52 s (bands at 72 k-points) on 4 vCPUs (Intel Xeon), summing to 3.1 min.", "Our DFT code, r²SCAN single point with band energies, 4 runs (9 atoms, 324 k-points): from 11 s (bands at 120 k-points) to 15 s (bands at 143 k-points) on 16 vCPUs (Intel Xeon), summing to 53 s.", "Gaussian-process model of a hybrid's correction to the bands, 3 runs: 2 to 3 s each on 4 vCPUs (AMD EPYC), summing to 7 s.", "Our DFT code, HSE06 single point with band energies, 2 runs (9 atoms, 45 k-points, light settings): 1.7 min (bands at 20 k-points) and 5.5 min (bands at 27 k-points) on 16 vCPUs.", "BoltzTraP2, band interpolation and Boltzmann transport (9 atoms, 12 bands, 575 irreducible k-points): 28 s on 4 vCPUs (AMD EPYC).", "BoltzTraP2, band interpolation and search for valleys (9 atoms, 12 bands, 575 irreducible k-points): 20 s on 4 vCPUs (AMD EPYC).", "Together these used 2.4 vCPU-hours."]}}